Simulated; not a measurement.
{"formula": "CrAsF", "space_group": "C2/m", "property": "relaxed structure and formation energy", "method": {"name": "r²SCAN+rVV10", "program": "dft", "known_error": "On layered crystals in our tests, it missed measured formation enthalpies by 0.08 eV per atom and volumes by 1.9% on average; but in 131 F-rich crystals, r²SCAN+rVV10, mostly without a U, made every volume smaller than the measured one, by 6% on average. Its competing phases and elements may have used any of our builds. Put on one zero, their energies agreed within 0.13 meV per atom in nine of ten, but about one magnetic run in fifty ended in another state."}, "notes": ["The hull is built from a list of measured and predicted phases of these elements, in the same method. Most of those were relaxed by a learned potential and then loosely by DFT, which in a few left the potential's cell as it was.", "In our tests the cohesive energies of 22 transition metals missed by 0.4 eV per atom on average, and a compound carries its elements' errors in proportion.", "The states at the Fermi level are averaged over about 0.1 eV.", "A label such as Cr1 counts that element's sites, in the structure's order.", "Our list of phases has no other structure of this formula, so none was compared.", "Without a U, r²SCAN+rVV10 can turn an insulating oxide or halide with moments into a metal.", "r²SCAN+rVV10 can give a metal moments that are too large, or that the real one lacks, and can choose the wrong order.", "r²SCAN's large moments on Cr made several metals' volumes over 5% too large in our tests."], "caution": "Some of these results are doubtful; see the notes after them.", "structure": {"cell": {"a": 6.235, "b": 21.652, "c": 3.1, "beta": 118.32}, "sites": [["Cr", "4g", 0, 0.2014, 0], ["Cr", "4i", 0.2452, 0, 0.7456], ["As", "4g", 0, 0.0767, 0], ["As", "4h", 0, 0.4253, 0.5], ["F", "8j", 0.2268, 0.2025, 0.7201]], "relaxed_in": "r²SCAN+rVV10", "before_relaxation": {"source": "a calculated one from the Alexandria database", "space_group": "Amm2", "cell": {"a": 13.763, "b": 3.084, "c": 5.386}, "sites": [["Cr", "2a", 0, 0, 0], ["Cr", "2b", 0.5, 0, 0.3407], ["As", "4c", 0.1504, 0, 0.3316], ["F", "4c", 0.408, 0, 0.8411]]}}, "values": {"formation_energy_eV_per_atom": -1.313, "energy_above_hull_meV_per_atom": 268, "cohesive_energy_eV_per_atom": 3.88, "band_gap_eV": 0.0, "states_at_fermi_level_per_eV_per_atom": 0.32, "unenhanced_sommerfeld_coefficient_mJ_per_K2_per_mol_of_atoms": 0.75, "density_g_per_cm3": 5.26, "volume_Å3_per_atom": 15.35, "magnetic_order": "antiferromagnetic", "kind_of_order_is_decided_in_this_method": false, "net_moment_μB_per_formula_unit": 0.0, "dimensions_of_bonding": 3, "is_polar": false, "nearest_neighbours_Å": {"Cr–F": 1.98, "Cr–As": 2.62}, "neighbours": {"Cr1": "6 F (2 at 1.98, 2 at 2.00 and 2 at 2.57 Å) and 1 As at 2.70 Å", "Cr2": "8 As (4 at 2.62 and 4 at 2.66 Å) and 4 Cr (1 at 2.69, 1 at 2.80 and 2 at 3.10 Å) [CrAs₈ cube]", "As1": "5 Cr (2 at 2.62, 2 at 2.66 and 1 at 2.70 Å) and 4 As (2 at 2.75 and 2 at 3.10 Å)", "As2": "4 Cr (2 at 2.62 and 2 at 2.66 Å) and 4 As (2 at 2.75 and 2 at 3.10 Å)", "F": "3 Cr (1 at 1.98, 1 at 2.00 and 1 at 2.57 Å, the nearest two 102° apart)"}, "lowest_mixture_of_other_formulas": [{"formula": "CrF3", "space_group": "R-3c", "share_of_atoms": 0.444, "formation_energy_eV_per_atom": -3.133, "structure_is_from": "the Materials Project"}, {"formula": "CrAs2", "space_group": "Pnnm", "share_of_atoms": 0.333, "formation_energy_eV_per_atom": -0.292, "structure_is_by_analogy": true}, {"formula": "CrAs", "space_group": "P6_3/mmc", "share_of_atoms": 0.222, "formation_energy_eV_per_atom": -0.411, "structure_is_from": "the Materials Project"}], "energy_above_that_mixture_meV_per_atom": 268}, "notes_on_the_results": {"notes": ["A learned potential took the first steps in at least one of the crystal's relaxations, and DFT finished the one that gave this structure. No distortion of lower symmetry was looked for, except any that an order of spins or orbitals brings, so the crystal may be unstable against one.", "The crystal's relaxation began in space group Amm2 with 6 atoms in the primitive cell, and didn't keep that symmetry.", "Through its 1 As and 6 F, Cr1 shares edges with 6 Cr, and corners with 4 Cr. Through its 8 As, Cr2 shares faces with 4 Cr, edges with 4 Cr, and corners with 4 Cr.", "The strongest bonds, judged by their lengths, form layers, but the longer bonds between those, of which the shortest is Cr–F at 2.57 Å, add up to enough for the network to count as three-dimensional.", "The formation energy is relative to antiferromagnetic bcc Cr, grey As and F₂ molecules.", "The magnetic order is undecided, since the orders that were compared may have ended in different structures or states."]}, "run_times": {"relaxation_and_ground_state": ["The learned potential PET-OMat, first guess at the structure, which DFT may not use (6 atoms): 11 s on 4 vCPUs (AMD EPYC).", "r²SCAN+rVV10 single point, 11 runs (6 atoms): from 10 s (432 k-points, light settings) to 21 s (384 k-points, spin-polarised, light settings) on 4 vCPUs (AMD EPYC), summing to 3.2 min.", "r²SCAN+rVV10 single point, 22 runs (spin-polarised): from 8 s (12 atoms, 216 k-points, light settings) to 2.2 min (24 atoms, 243 k-points) on 16 vCPUs, summing to 8.7 min.", "r²SCAN+rVV10 relaxation, 19 runs (spin-polarised): from 8 s (6 atoms, 160 k-points, 3 steps) to 5.7 min (24 atoms, 96 k-points, 25 steps) on 16 vCPUs (AMD EPYC), summing to 27 min.", "r²SCAN+rVV10 single point, 45 runs (spin-polarised): from 16 s (6 atoms, 80 k-points) to 7.2 min (24 atoms, 96 k-points, light settings) on 4 vCPUs (Intel Xeon), summing to 2.2 h.", "r²SCAN+rVV10 single point, 10 runs (spin-polarised): from 78 s (48 atoms, 48 k-points, light settings) to 6.4 min (24 atoms, 243 k-points) on 16 vCPUs (Intel Xeon), summing to 33 min.", "r²SCAN+rVV10 relaxation, 20 runs (24 atoms, spin-polarised): from 83 s (96 k-points, 2 steps) to 12 min (48 k-points, 25 steps) on 16 vCPUs (Intel Xeon), summing to 1.9 h.", "r²SCAN+rVV10 relaxation, 4 runs (6 atoms, spin-polarised): from 40 s (441 k-points, 2 steps) to 5.1 min (480 k-points, 31 steps) on 4 vCPUs (Intel Xeon), summing to 13 min.", "r²SCAN+rVV10 single point with band energies (24 atoms, 252 k-points, bands at 199 k-points, spin-polarised): 5.8 min on 16 vCPUs (Intel Xeon).", "Together these used 60 vCPU-hours."]}}